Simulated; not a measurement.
{"formula": "Ba3Sr3ZnIn2", "space_group": "P-62m", "property": "a calculation that gave no result", "of": {"calculation": "the spins' linear response", "settings": {"transition": "Curie", "functional": "r2SCAN"}}, "method": {"name": "the spins' linear response, for the crystal as relaxed in r²SCAN", "program": "dft"}, "notes": ["The remaining notes are on the crystal's structure and ground state.", "r²SCAN can give a metal moments that are too large, or that the real one lacks, and can choose the wrong order."], "structure": {"cell": {"a": 9.71, "c": 4.651}, "sites": [["Ba", "3f", 0.2517, 0, 0], ["Sr", "3g", 0.5858, 0, 0.5], ["Zn", "1b", 0, 0, 0.5], ["In", "2c", "1/3", "2/3", 0]], "relaxed_in": "r²SCAN", "starting_structure": "a calculated one from the Alexandria database"}, "ground_state": {"method": "r²SCAN", "program": "dft", "energy_above_hull_meV_per_atom": 100, "magnetic_order": "ferromagnetic"}, "notes_on_the_results": {"notes": ["The calculation in r²SCAN gave no ordering temperature. The response couldn't be completed, as happens where a moment dies on the finer mesh or the state is unstable, so there are no values."]}, "run_times": {"this_calculation": ["r²SCAN single point (9 atoms, 54 k-points, spin-polarised, light settings): 37 s on 4 vCPUs (Intel Xeon).", "r²SCAN single point with exchange couplings, stopped by an error (9 atoms, 275 k-points, spin-polarised): 5.9 min on 16 vCPUs (Intel Xeon).", "Together these used 97 vCPU-minutes."]}}